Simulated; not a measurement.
{"formula": "NiZn2In", "space_group": "Cmcm", "property": "optical response and colour of a metal", "method": {"name": "r²SCAN", "program": "dft", "known_error": "In our tests on 21 metals, its reflectance near 633 nm missed the measured one by 4 percentage points in the median, but by 19 to 28 in copper, TiN and AuAl₂, and in an earlier test by 38 in VN."}, "notes": ["The spectrum is that of independent particles, without local fields or spin–orbit coupling. The free electrons' damping isn't calculated, but taken as 0.1 eV. The transitions between bands are smeared by 0.1 eV, and their lifetimes, which would smooth peaks and dips, are left out.", "A reflectance is a flat surface's at normal incidence, and the colour is that of its mirror reflection in daylight. They and ε are means over polarisations. The film is free-standing and has that mean ε, and the sunlight is AM1.5G. The sphere is far smaller than the wavelength, and a value for a range is a mean over photon energy. The dip is the lowest clear local minimum from 390 to 750 nm, and its place is only rough.", "The lowest plasmon is taken as the first energy at which ε₁ rises through zero with an ε₂ under 2, or under 5 if that zero is sharp. The strongest peak of energy loss can lie far higher. Over 8 eV ε₁ often grazes zero, so the plasmon can be many eV wide, and another zero could have counted. Its energy hasn't been tested against measurement."], "structure": {"cell": {"a": 3.82, "b": 8.727, "c": 7.53}, "sites": [["Ni", "4c", 0, 0.2516, 0.25], ["Zn", "8f", 0, 0.3424, 0.5625], ["In", "4c", 0, 0.9559, 0.25]], "relaxed_in": "r²SCAN", "starting_structure": "a calculated one from the Alexandria database"}, "values": {"unscreened_plasma_energy_of_free_electrons_eV": 5.89, "least_unscreened_plasma_energy_over_polarisations_eV": 4.67, "polarisation_of_plasmon_and_onset": "along a", "lowest_plasmon_eV": 12.71, "interband_onset_eV": null, "reflectance_percent": {"450 nm": 63, "550 nm": 60, "633 nm": 63, "650 nm": 64}, "permittivity_at_633_nm": {"ε1": -7.5, "ε2": 26}, "dip_in_reflectance": {"wavelength_nm": 520, "reflectance_percent": 59}, "interband_ε2": {"0.5 eV": 59, "0.75 eV": 57, "1 eV": 33, "1.25 eV": 33, "1.5 eV": 32, "2 eV": 25, "3 eV": 19, "5 eV": 4.8}, "plasmonic_quality_−ε1/ε2_at_633_nm": 0.28, "colour_CIELAB": {"L*": 82, "a*": 3, "b*": -2, "C*": 4}, "sunlight_absorbed_by_an_opaque_piece_percent": 32, "daylight_through_a_10_nm_film_percent": 17, "width_of_hyperbolic_range_eV": 0.0, "absorption_of_a_small_sphere_in_water_um2_per_um3": {"400 to 700 nm": 11, "700 to 1350 nm": 3.8}, "mean_interband_ε2_from_800_to_2500_nm": 40}, "ground_state": {"method": "r²SCAN", "program": "dft", "energy_above_hull_meV_per_atom": 92, "magnetic_order": "none"}, "notes_on_the_results": {"notes": ["The free electrons' plasma energy is 5.89 eV (6.9 along a, 4.7 along b and 5.9 along c). The plasmon is given for light polarised along a, where the crystal conducts best. With the transitions between bands, the lowest plasmon lies at 12.71 eV, where that polarisation's ε₁ rises through zero and ε₂, with the free electrons' part, is 0.73.", "For light polarised along a, the ε₂ of the transitions between bands is already over 1 at 0.3 eV, the lowest energy that is looked at, so no onset is given. A clear window, in which it stays under 1 just above the plasmon, is looked for only where the plasmon lies under 5 eV.", "At 633 nm, by axis, ε is −8.1 + 24i along a, −9.2 + 40i along b and −5.1 + 16i along c. Depending on the polarisation, it reflects 64% along a, 68% along b and 57% along c, a contrast of 11 points.", "The absorption of a small sphere of it in water has no strong, clear peak between 0.5 and 5 eV, but rises to 89 μm² per μm³ by 5 eV. The sphere's plasmon needs ε₁ near −3.5 and a small ε₂.", "From 0.61 eV to 1.60 eV, ε₁ is negative for one polarisation and positive for another, and that is the widest of several such stretches. But to count as hyperbolic it has to be larger in size than ε₂ in both, and no such range is 0.05 eV wide. Within that stretch it comes nearest at 1.07 eV, where ε is −32 + 19i along a, 18 + 46i along b and −41 + 39i along c."]}, "run_times": {"this_property": ["r²SCAN single point with independent-particle optics (8 atoms, 450 k-points, 225-point k-mesh for the optics, 106 bands, k·p interpolation between the k-points): 2.0 min on 4 vCPUs (AMD EPYC)."]}}